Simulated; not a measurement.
{"series": "Fluorite oxides with 1 Y on cation sites and 1 P on cation sites, in a cell of 32 formula units, stress-free", "what_changes": "the host", "about": "These values are gathered from the members' own records, and the series may have further members that aren't given here. A pair of members is compared in the methods that have both. The methods disagree on it if two put it in opposite orders, each by more than any stated margin, and it's otherwise too close to tell if one is within that margin. Signs are counted likewise. A percentage is null where the mean size is within the margin. Agreement between methods doesn't show that they're right.", "quantities": [{"quantity": "the monoclinic (P2₁/c) phase's energy over the polar phase's, in meV per formula unit", "methods_and_checks": ["DFT, from structures that the learned potential PET-MAD proposed. Each semilocal functional has its own relaxations, and any other method is a single point on those of r²SCAN+rVV10. The nearest checks against measurements follow, for r²SCAN+rVV10. The tetragonal phase's energy over the monoclinic's at 0 K, against the heats of that change in hot HfO2 and ZrO2: 28% too high on 2 values (mark 30%); the change is 98% off. This missed our marks. Whether the dopants with which one lab found a high remanent polarisation (Y, La, Sr, Ba, Nd, Sm and Er) favour polar over monoclinic HfO2, at 6.25%, more than those with a low one (Al, Ga, In, Mg, Co and Ni): 42 of 42 pairs go the right way. This met our marks. The order within either group wasn't tested. Which way HfO2's phases move with more Y, Sr, Ba, Mg or Ce, against experiment: 5 of 6 go the right way. This met our marks. The wrong one is Mg's."], "members": [{"member": "Hf0.5Zr0.5O2", "r²SCAN+rVV10": -22.9, "r²SCAN": -39.7, "PBEsol": -41.3, "LDA": -28.8, "HSE06": -52.4}, {"member": "HfO2", "r²SCAN+rVV10": -36.4, "r²SCAN": -56.1, "PBEsol": -54.5, "LDA": -40.9, "HSE06": -68.5}], "agreement": {"margin": 2.0, "all methods": {"on_each_member's_sign": {"agree": 2, "disagree": 0}, "on_each_pair's_order": {"agree": 1, "disagree": 0}}, "r²SCAN against r²SCAN+rVV10": {"on_each_member's_sign": {"agree": 2, "disagree": 0}, "on_each_pair's_order": {"agree": 1, "disagree": 0}, "mean_difference": -18.3, "mean_absolute_difference_as_percent_of_the_mean_size": 61.6, "mean_absolute_difference_in_changes_between_members_as_percent_of_their_mean_size": 21.5}, "PBEsol against r²SCAN+rVV10": {"on_each_member's_sign": {"agree": 2, "disagree": 0}, "on_each_pair's_order": {"agree": 1, "disagree": 0}, "mean_difference": -18.2, "mean_absolute_difference_as_percent_of_the_mean_size": 61.6, "mean_absolute_difference_in_changes_between_members_as_percent_of_their_mean_size": 2.2}, "LDA against r²SCAN+rVV10": {"on_each_member's_sign": {"agree": 2, "disagree": 0}, "on_each_pair's_order": {"agree": 1, "disagree": 0}, "mean_difference": -5.2, "mean_absolute_difference_as_percent_of_the_mean_size": 17.5, "mean_absolute_difference_in_changes_between_members_as_percent_of_their_mean_size": 10.4}, "HSE06 against r²SCAN+rVV10": {"on_each_member's_sign": {"agree": 2, "disagree": 0}, "on_each_pair's_order": {"agree": 1, "disagree": 0}, "mean_difference": -30.8, "mean_absolute_difference_as_percent_of_the_mean_size": 103.9, "mean_absolute_difference_in_changes_between_members_as_percent_of_their_mean_size": 19.3}}}, {"quantity": "the tetragonal (P4₂/nmc) phase's energy over the polar phase's, in meV per formula unit", "methods_and_checks": ["DFT, from structures that the learned potential PET-MAD proposed. Each semilocal functional has its own relaxations, and any other method is a single point on those of r²SCAN+rVV10. The nearest checks against measurements follow, for r²SCAN+rVV10. The tetragonal phase's energy over the monoclinic's at 0 K, against the heats of that change in hot HfO2 and ZrO2: 28% too high on 2 values (mark 30%); the change is 98% off. This missed our marks. Whether the dopants with which one lab found a high remanent polarisation (Y, La, Sr, Ba, Nd, Sm and Er) favour polar over monoclinic HfO2, at 6.25%, more than those with a low one (Al, Ga, In, Mg, Co and Ni): 42 of 42 pairs go the right way. This met our marks. The order within either group wasn't tested. Which way HfO2's phases move with more Y, Sr, Ba, Mg or Ce, against experiment: 5 of 6 go the right way. This met our marks. The wrong one is Mg's."], "members": [{"member": "Hf0.5Zr0.5O2", "r²SCAN+rVV10": -25.7, "r²SCAN": -21.2, "PBEsol": -24.1, "LDA": -38.6, "HSE06": -23.6}, {"member": "HfO2", "note": "Its own record lists a doubt. Of the Hf and Zr that could have eight bonds in the tetragonal cell, fewer keep them in r²SCAN (47%) than in r²SCAN+rVV10 (73%). So that cell has distorted there, and part of the difference between the functionals is one of structure.", "r²SCAN+rVV10": -11.3, "PBEsol": -10.8, "LDA": -20.4, "HSE06": -12.7}]}, {"quantity": "the polar phase's gap, in eV", "methods_and_checks": ["DFT, from structures that the learned potential PET-MAD proposed. Each semilocal functional has its own relaxations, and any other method is a single point on those of r²SCAN+rVV10. The gap counts a defect's level. The nearest checks against measurements follow. The HSE06 gap, against a film of Hf0.5Zr0.5O2: 6% too high on 1 value (mark 10%). This met our marks."], "members": [{"member": "Hf0.5Zr0.5O2", "r²SCAN+rVV10": 4.35, "r²SCAN": 4.36, "PBEsol": 3.83, "LDA": 3.83, "HSE06": 5.49}, {"member": "HfO2", "r²SCAN+rVV10": 4.73, "r²SCAN": 4.76, "PBEsol": 4.15, "LDA": 4.1, "HSE06": 5.89}], "agreement": {"margin": 0.03, "all methods": {"on_each_member's_sign": {"agree": 2, "disagree": 0}, "on_each_pair's_order": {"agree": 1, "disagree": 0}}, "r²SCAN against r²SCAN+rVV10": {"on_each_member's_sign": {"agree": 2, "disagree": 0}, "on_each_pair's_order": {"agree": 1, "disagree": 0}, "mean_difference": 0.02, "mean_absolute_difference_as_percent_of_the_mean_size": 0.4, "mean_absolute_difference_in_changes_between_members_as_percent_of_their_mean_size": 5.3}, "PBEsol against r²SCAN+rVV10": {"on_each_member's_sign": {"agree": 2, "disagree": 0}, "on_each_pair's_order": {"agree": 1, "disagree": 0}, "mean_difference": -0.55, "mean_absolute_difference_as_percent_of_the_mean_size": 12.1, "mean_absolute_difference_in_changes_between_members_as_percent_of_their_mean_size": 15.8}, "LDA against r²SCAN+rVV10": {"on_each_member's_sign": {"agree": 2, "disagree": 0}, "on_each_pair's_order": {"agree": 1, "disagree": 0}, "mean_difference": -0.575, "mean_absolute_difference_as_percent_of_the_mean_size": 12.7, "mean_absolute_difference_in_changes_between_members_as_percent_of_their_mean_size": 28.9}, "HSE06 against r²SCAN+rVV10": {"on_each_member's_sign": {"agree": 2, "disagree": 0}, "on_each_pair's_order": {"agree": 1, "disagree": 0}, "mean_difference": 1.15, "mean_absolute_difference_as_percent_of_the_mean_size": 25.3, "mean_absolute_difference_in_changes_between_members_as_percent_of_their_mean_size": 5.3}}}, {"quantity": "the barrier to uniform reversal by the tetragonal structure, in meV per formula unit", "methods_and_checks": ["DFT, from structures that the learned potential PET-MAD proposed. Each semilocal functional has its own relaxations, and any other method is a single point on those of r²SCAN+rVV10. A barrier is its top over the starting state, so it leaves out the larger climb from any lower structure on the way. Barriers have no measured values. The nearest checks against measurements follow, for r²SCAN+rVV10. The steepest slope of a uniform reversal's energy against its polarisation, on the route where it's least, against the coercive fields along c of (111) HfO2 films with Ce, Y or Zr: 7.7 times as large on 5 values (mark 50%). This missed our marks. Films switch by nuclei and moving walls."], "members": [{"member": "Hf0.5Zr0.5O2", "note": "Its own record lists a doubt. The free path reaches the same state as the route by the tetragonal structure over a lower top whose rows are also in step, so that band's barrier may be only an upper bound. The rest of the free path needn't be uniform, though.", "r²SCAN": 30.8, "PBEsol": 23.9, "LDA": 23.2, "HSE06": 31.0}, {"member": "HfO2", "note": "Its own record lists a doubt. In r²SCAN, the top of the route by the tetragonal structure didn't settle, so it has no value there. The free path reaches the same state as the route by the tetragonal structure over a lower top whose rows are also in step, so that band's barrier may be only an upper bound. The rest of the free path needn't be uniform, though.", "PBEsol": 26.7, "LDA": 29.0, "HSE06": 27.6}]}, {"quantity": "the barrier to uniform reversal across the cation planes, in meV per formula unit", "methods_and_checks": ["DFT, from structures that the learned potential PET-MAD proposed. Each semilocal functional has its own relaxations, and any other method is a single point on those of r²SCAN+rVV10. A barrier is its top over the starting state, so it leaves out the larger climb from any lower structure on the way. Barriers have no measured values. The nearest checks against measurements follow, for r²SCAN+rVV10. The steepest slope of a uniform reversal's energy against its polarisation, on the route where it's least, against the coercive fields along c of (111) HfO2 films with Ce, Y or Zr: 7.7 times as large on 5 values (mark 50%). This missed our marks. Films switch by nuclei and moving walls."], "members": [{"member": "Hf0.5Zr0.5O2", "r²SCAN+rVV10": 155.8, "r²SCAN": 167.8, "PBEsol": 156.7, "LDA": 153.2, "HSE06": 187.7}, {"member": "HfO2", "r²SCAN+rVV10": 172.6, "r²SCAN": 184.5, "PBEsol": 171.4, "LDA": 168.1, "HSE06": 202.7}], "agreement": {"margin": 2.0, "all methods": {"on_each_member's_sign": {"agree": 2, "disagree": 0}, "on_each_pair's_order": {"agree": 1, "disagree": 0}}, "r²SCAN against r²SCAN+rVV10": {"on_each_member's_sign": {"agree": 2, "disagree": 0}, "on_each_pair's_order": {"agree": 1, "disagree": 0}, "mean_difference": 12.0, "mean_absolute_difference_as_percent_of_the_mean_size": 7.3, "mean_absolute_difference_in_changes_between_members_as_percent_of_their_mean_size": 0.6}, "PBEsol against r²SCAN+rVV10": {"on_each_member's_sign": {"agree": 2, "disagree": 0}, "on_each_pair's_order": {"agree": 1, "disagree": 0}, "mean_difference": -0.15, "mean_absolute_difference_as_percent_of_the_mean_size": 0.6, "mean_absolute_difference_in_changes_between_members_as_percent_of_their_mean_size": 12.5}, "LDA against r²SCAN+rVV10": {"on_each_member's_sign": {"agree": 2, "disagree": 0}, "on_each_pair's_order": {"agree": 1, "disagree": 0}, "mean_difference": -3.55, "mean_absolute_difference_as_percent_of_the_mean_size": 2.2, "mean_absolute_difference_in_changes_between_members_as_percent_of_their_mean_size": 11.3}, "HSE06 against r²SCAN+rVV10": {"on_each_member's_sign": {"agree": 2, "disagree": 0}, "on_each_pair's_order": {"agree": 1, "disagree": 0}, "mean_difference": 31.0, "mean_absolute_difference_as_percent_of_the_mean_size": 18.9, "mean_absolute_difference_in_changes_between_members_as_percent_of_their_mean_size": 10.7}}}, {"quantity": "the barrier on the lowest free path found, in meV per formula unit", "methods_and_checks": ["DFT, from structures that the learned potential PET-MAD proposed. Each semilocal functional has its own relaxations, and any other method is a single point on those of r²SCAN+rVV10. A barrier is its top over the starting state, so it leaves out the larger climb from any lower structure on the way. On a free path the rows of atoms needn't reverse in step, so its barrier depends on the cell's size. The main method is r²SCAN+rVV10. The other methods have only the saddle that is highest in the main one. Barriers have no measured values. The nearest checks against measurements follow, for r²SCAN+rVV10. The steepest slope of a uniform reversal's energy against its polarisation, on the route where it's least, against the coercive fields along c of (111) HfO2 films with Ce, Y or Zr: 7.7 times as large on 5 values (mark 50%). This missed our marks. Films switch by nuclei and moving walls."], "members": [{"member": "Hf0.5Zr0.5O2", "note": "Its rows are in step at its top.", "r²SCAN+rVV10": 25.4, "r²SCAN": 26.6, "PBEsol": 19.5, "LDA": 16.6, "HSE06": 27.7}, {"member": "HfO2", "note": "Its rows are in step at its top.", "r²SCAN+rVV10": 22.9, "r²SCAN": 24.3, "PBEsol": 17.3, "LDA": 13.4, "HSE06": 25.9}], "agreement": {"margin": 2.0, "all methods": {"on_each_member's_sign": {"agree": 2, "disagree": 0}, "on_each_pair's_order": {"agree": 0, "disagree": 0, "too_close_to_tell": 1}}, "r²SCAN against r²SCAN+rVV10": {"on_each_member's_sign": {"agree": 2, "disagree": 0}, "on_each_pair's_order": {"agree": 1, "disagree": 0}, "mean_difference": 1.3, "mean_absolute_difference_as_percent_of_the_mean_size": 5.4, "mean_absolute_difference_in_changes_between_members_as_percent_of_their_mean_size": 8.0}, "PBEsol against r²SCAN+rVV10": {"on_each_member's_sign": {"agree": 2, "disagree": 0}, "on_each_pair's_order": {"agree": 1, "disagree": 0}, "mean_difference": -5.75, "mean_absolute_difference_as_percent_of_the_mean_size": 23.8, "mean_absolute_difference_in_changes_between_members_as_percent_of_their_mean_size": 12.0}, "LDA against r²SCAN+rVV10": {"on_each_member's_sign": {"agree": 2, "disagree": 0}, "on_each_pair's_order": {"agree": 1, "disagree": 0}, "mean_difference": -9.15, "mean_absolute_difference_as_percent_of_the_mean_size": 37.9, "mean_absolute_difference_in_changes_between_members_as_percent_of_their_mean_size": 28.0}, "HSE06 against r²SCAN+rVV10": {"on_each_member's_sign": {"agree": 2, "disagree": 0}, "on_each_pair's_order": {"agree": 0, "disagree": 0, "too_close_to_tell": 1}, "mean_difference": 2.65, "mean_absolute_difference_as_percent_of_the_mean_size": 11.0, "mean_absolute_difference_in_changes_between_members_as_percent_of_their_mean_size": 28.0}}}, {"quantity": "the polarisation that reverses by the tetragonal structure, in μC/cm²", "methods_and_checks": ["DFT, from structures that the learned potential PET-MAD proposed. Each semilocal functional has its own relaxations, and any other method is a single point on those of r²SCAN+rVV10. The nearest checks against measurements follow, for r²SCAN+rVV10. The polarisation by the tetragonal route, against spontaneous ones inferred from Y-doped HfO2 films: 12% off on 3 values (mark 20%). This met our marks. That polarisation, against √3 times the remanent one of (111) HfO2 films with Ce, Y or Zr: 2.1 times as large on 5 values (mark 20%); the changes are 46% off; 2 of 2 go the right way. This missed our marks. A remanent value counts only the part of a film that is polar and switches."], "members": [{"member": "Hf0.5Zr0.5O2", "r²SCAN+rVV10": 42.1, "r²SCAN": 40.4, "PBEsol": 43.0, "LDA": 45.0}, {"member": "HfO2", "r²SCAN+rVV10": 46.8, "r²SCAN": 44.7, "PBEsol": 47.3, "LDA": 50.0}], "agreement": {"margin": 0.3, "all methods": {"on_each_member's_sign": {"agree": 2, "disagree": 0}, "on_each_pair's_order": {"agree": 1, "disagree": 0}}, "r²SCAN against r²SCAN+rVV10": {"on_each_member's_sign": {"agree": 2, "disagree": 0}, "on_each_pair's_order": {"agree": 1, "disagree": 0}, "mean_difference": -1.9, "mean_absolute_difference_as_percent_of_the_mean_size": 4.3, "mean_absolute_difference_in_changes_between_members_as_percent_of_their_mean_size": 8.5}, "PBEsol against r²SCAN+rVV10": {"on_each_member's_sign": {"agree": 2, "disagree": 0}, "on_each_pair's_order": {"agree": 1, "disagree": 0}, "mean_difference": 0.7, "mean_absolute_difference_as_percent_of_the_mean_size": 1.6, "mean_absolute_difference_in_changes_between_members_as_percent_of_their_mean_size": 8.5}, "LDA against r²SCAN+rVV10": {"on_each_member's_sign": {"agree": 2, "disagree": 0}, "on_each_pair's_order": {"agree": 1, "disagree": 0}, "mean_difference": 3.05, "mean_absolute_difference_as_percent_of_the_mean_size": 6.9, "mean_absolute_difference_in_changes_between_members_as_percent_of_their_mean_size": 6.4}}}, {"quantity": "the polarisation that reverses across the cation planes, in μC/cm²", "methods_and_checks": ["DFT, from structures that the learned potential PET-MAD proposed. Each semilocal functional has its own relaxations, and any other method is a single point on those of r²SCAN+rVV10. The nearest checks against measurements follow, for r²SCAN+rVV10. The polarisation by the tetragonal route, against spontaneous ones inferred from Y-doped HfO2 films: 12% off on 3 values (mark 20%). This met our marks. That polarisation, against √3 times the remanent one of (111) HfO2 films with Ce, Y or Zr: 2.1 times as large on 5 values (mark 20%); the changes are 46% off; 2 of 2 go the right way. This missed our marks. A remanent value counts only the part of a film that is polar and switches."], "members": [{"member": "Hf0.5Zr0.5O2", "r²SCAN+rVV10": 74.2, "r²SCAN": 75.4, "PBEsol": 73.7, "LDA": 73.5}, {"member": "HfO2", "r²SCAN+rVV10": 74.3, "r²SCAN": 75.6, "PBEsol": 74.0, "LDA": 73.7}], "agreement": {"margin": 0.3, "all methods": {"on_each_member's_sign": {"agree": 2, "disagree": 0}, "on_each_pair's_order": {"agree": 0, "disagree": 0, "too_close_to_tell": 1}}, "r²SCAN against r²SCAN+rVV10": {"on_each_member's_sign": {"agree": 2, "disagree": 0}, "on_each_pair's_order": {"agree": 0, "disagree": 0, "too_close_to_tell": 1}, "mean_difference": 1.25, "mean_absolute_difference_as_percent_of_the_mean_size": 1.7, "mean_absolute_difference_in_changes_between_members_as_percent_of_their_mean_size": null}, "PBEsol against r²SCAN+rVV10": {"on_each_member's_sign": {"agree": 2, "disagree": 0}, "on_each_pair's_order": {"agree": 0, "disagree": 0, "too_close_to_tell": 1}, "mean_difference": -0.4, "mean_absolute_difference_as_percent_of_the_mean_size": 0.5, "mean_absolute_difference_in_changes_between_members_as_percent_of_their_mean_size": null}, "LDA against r²SCAN+rVV10": {"on_each_member's_sign": {"agree": 2, "disagree": 0}, "on_each_pair's_order": {"agree": 0, "disagree": 0, "too_close_to_tell": 1}, "mean_difference": -0.65, "mean_absolute_difference_as_percent_of_the_mean_size": 0.9, "mean_absolute_difference_in_changes_between_members_as_percent_of_their_mean_size": null}}}]}